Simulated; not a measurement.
{"formula": "LaAlGeO5", "space_group": "C2/c", "property": "effective masses", "method": {"name": "r²SCAN without spin–orbit coupling or phonons, as the bare bands' conductivity masses, averaged over each edge's carriers at 300 K", "program": "The DFT code and BoltzTraP2 26.3.1", "known_error": "We have no test on bands as narrow as its holes', whose masses depend strongly on the functional, and whose real carriers often hop as small polarons, while in our tests the electrons' masses of 12 semiconductors were 8% off HSE06's."}, "notes": ["A carrier's mass is the harmonic mean over directions.", "The distance to the next band is the least at one k-point, among the states within 0.1 eV of the edge.", "Coordinates of k are in the reciprocal axes of the conventional cell.", "The remaining notes are on the crystal's structure and ground state.", "The gap in r²SCAN is typically 20 to 30% too narrow, by our tests."], "values": {"electron_mass_mₑ": 0.44, "electron_masses_by_direction_mₑ": {"at 11° from the normal to the ab plane": 0.43, "along b": 0.44, "at 11° from a": 0.47}, "electron_density_of_states_mass_mₑ": 0.44, "effective_density_of_conduction_states_at_300_K_per_cm3": 7.2e+18, "conduction_bottom_at": "Γ", "distance_to_the_next_conduction_band_eV": 0.7, "hole_mass_mₑ": 3.9, "hole_masses_by_direction_mₑ": {"at 18° from the normal to the ab plane": 2.0, "at 18° from a": 7.0, "along b": 7.7}, "hole_density_of_states_mass_mₑ": 6.2, "effective_density_of_valence_states_at_300_K_per_cm3": 3.9e+20, "valence_top_at": "near k = (0.25, 0.04, −0.15)", "distance_to_the_next_valence_band_eV": 0.01}, "structure": {"cell": {"a": 6.677, "b": 8.913, "c": 6.894, "beta": 110.81}, "sites": [["La", "4e", 0, 0.3269, 0.25], ["Al", "4a", 0, 0, 0], ["Ge", "4e", 0, 0.6869, 0.25], ["O", "4e", 0, 0.0649, 0.25], ["O", "8f", 0.1052, 0.1992, 0.602], ["O", "8f", 0.1866, 0.4305, 0.9308]], "relaxed_in": "r²SCAN", "starting_structure": "a calculated one from the Alexandria database"}, "ground_state": {"method": "r²SCAN", "program": "dft", "energy_above_hull_meV_per_atom": 28, "magnetic_order": "none"}, "run_times": {"this_property": ["r²SCAN single point with band energies, 5 runs (16 atoms, 48 k-points): from 10 s (bands at 88 k-points) to 14 s (bands at 320 k-points) on 16 vCPUs (AMD EPYC), summing to 57 s.", "r²SCAN single point with band energies (16 atoms, 48 k-points, bands at 1 k-point): 12 s on 4 vCPUs (AMD EPYC).", "BoltzTraP2, band interpolation and Boltzmann transport (16 atoms, 4 bands, 592 irreducible k-points): 7 s on 4 vCPUs (AMD EPYC).", "Together these used 16 vCPU-minutes."]}}